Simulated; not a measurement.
{"formula": "MnInTaO6", "space_group": "P4_2nm", "property": "piezoelectric response", "method": {"name": "r²SCAN+U (U = 1.7 eV on Mn), from the Berry phases and stresses of strained cells, the Born charges and the vibrations at Γ, at 0 K, with those charges from Berry phases, and with the electronic permittivity in HSE06, in its magnetic order", "program": "dft", "known_error": "In our tests of r²SCAN on three crystals like wurtzite, d₃₃ was 2 to 20% from the measured one, and a soft crystal's coefficients, or those whose electrons' and atoms' parts largely cancel, can be much further off; none of those tests was on a magnet."}, "notes": ["Perturbation theory here doesn't take r²SCAN with spin, so the electronic permittivity, on which k² and g rest in part, is HSE06's. In our tests HSE06's electronic permittivity was 5% below the measured one in MnO, and 7 to 25% below PBEsol+U's in four oxides.", "The coefficients are the independent ones of one domain, in Voigt's notation, with x along a and y in the plane of a and b. e is for a held strain, and d for a free crystal. Both change sign in the inverted crystal.", "The values leave out spin–orbit coupling.", "The remaining notes are on the crystal's structure and ground state.", "In our tests on oxides, the gap in r²SCAN with a U missed measured ones by 0.5 eV on average, and was about as often too wide as too narrow.", "r²SCAN+U can choose the wrong magnetic order, or give one to a crystal that really has none."], "caution": "Some of these results are doubtful; see the notes after them.", "values": {"largest_longitudinal_e_C_per_m2": 0.4, "largest_longitudinal_d_pC_per_N": 1.5, "largest_shear_d_pC_per_N": 3.4, "size_of_hydrostatic_d_pC_per_N": 1.3, "largest_longitudinal_g_mV_m_per_N": 8.2, "largest_thickness_coupling_k2_percent": 0.3, "largest_shear_thickness_coupling_k2_percent": 0.6, "largest_clamped_film_e31f_C_per_m2": 0.38, "largest_harvesting_figure_GPa": 0.76, "e_C_per_m2": {"e15": -0.33, "e31": -0.35, "e33": -0.07}, "d_pC_per_N": {"d15": -3.4, "d31": -0.9, "d33": 0.5}, "elastic_constants_GPa": {"C11": 284, "C12": 196, "C13": 155, "C33": 438, "C44": 97.0, "C66": 208}}, "structure": {"cell": {"a": 4.682, "c": 9.207}, "sites": [["Mn", "2a", 0, 0, 0], ["In", "2a", 0, 0, 0.3323], ["Ta", "2a", 0, 0, 0.6637], ["O", "4c", 0.1802, 0.1802, 0.8382], ["O", "4c", 0.1996, 0.1996, 0.1505], ["O", "4c", 0.2125, 0.2125, 0.5139]], "relaxed_in": "r²SCAN+U (U = 1.7 eV on Mn)", "starting_structure": "a calculated one from the Alexandria database"}, "ground_state": {"method": "r²SCAN+U", "program": "dft", "energy_above_hull_meV_per_atom": 62, "magnetic_order": "antiferromagnetic"}, "notes_on_the_results": {"notes": ["The longitudinal e is largest in size along any direction 53° from c, at −0.40 C/m². Of that, +0.05 comes from the electrons with the atoms held, and −0.45 from the atoms' shifts, to which the vibration at 551 cm⁻¹ (92% O, by kinetic energy) gives −0.40.", "A plate's most nearly longitudinal thickness vibration has a coupling k² of up to 0.3%, with the plate's normal along (x, y, z) = (0.85, 0.00, 0.53). Along it, the static permittivity with the cell held is 21.4, and the stiffness against stretching is 323 GPa. A shear thickness vibration's k² is up to 0.6%, with the normal along any direction normal to c. Its motion is along (x, y, z) = (0.00, 0.00, 1.00) if the normal lies along x, with an e of 0.33 C/m² in size and a stiffness at zero field of 97.0 GPa. The static permittivity along that normal is 22.0.", "In a film that its substrate holds in the plane, the transverse coefficient e₃₁,f, which is the charge on its faces for a stretch in the plane, is up to 0.38 C/m² in size, with the film's normal along (x, y, z) = (0.89, 0.00, 0.45). With that normal, e₃₁,f is +0.38 C/m² for a stretch along (x, y, z) = (−0.45, 0.00, 0.89), against +0.03 for one across that. Of the +0.38, −0.14 comes from the electrons with the atoms held, and +0.52 from the atoms' shifts, to which the vibration at 551 cm⁻¹ (92% O, by kinetic energy) gives +0.61. The harvesting figure e₃₁,f²/ε is up to 0.76 GPa, with the normal along (x, y, z) = (0.89, 0.00, 0.46), where the film's relative permittivity is 21.6.", "In size, the largest longitudinal d is 1.5 pC/N, along any direction 57° from c. The largest voltage coefficient g of a plate with electrodes on its faces, which is d over the free crystal's permittivity, both along its normal, is 8.2 mV m/N, along any direction 56° from c. The largest shear coefficient of any cut is 3.4 pC/N in size, with the field along any direction normal to c, and the shear in a plane that contains the field. The hydrostatic coefficient, which is the polarisation that an equal pressure on all sides gives, is 1.3 pC/N in size. For a field along the polar axis, in whichever sense gives the larger result, the least of the three principal strain coefficients is −0.5 pC/N. That is no further from zero than its error of 0.8 pC/N, so its sign isn't settled.", "For comparison, the crystal was relaxed again and calculated wholly in PBEsol, with a U of 3.9 eV on Mn. Its volume there is the same. Its gap on the k-mesh is then 1.21 eV. That gives a largest longitudinal e of 0.38 C/m² and d of 1.6 pC/N. That relaxation, and any run in PBEsol with phonons or Berry phases, count in this record's times, but not in its values."]}, "run_times": {"this_property": ["r²SCAN+U finite-difference Γ-point phonons with their ground state (36 atoms, 32 k-points, spin-polarised): 7.8 min on 16 vCPUs (Intel Xeon).", "r²SCAN+U single point with Berry-phase polarisation, 27 runs (36 atoms, 5×5×5 k-mesh, spin-polarised): 26 s to 3.0 min each on 16 vCPUs, summing to 38 min.", "HSE06 single point (36 atoms, 16 k-points, spin-polarised): 63 s on 16 vCPUs (Intel Xeon).", "HSE06 DFPT permittivity and Born charges with their ground state (36 atoms, 16 k-points, further k-points of its own for the field's response, spin-polarised): 6.3 min on 32 vCPUs (Intel Xeon).", "PBEsol+U single point (36 atoms, 32 k-points, spin-polarised): 29 s on 4 vCPUs (Intel Xeon).", "PBEsol+U single point (36 atoms, 100 k-points, spin-polarised): 28 s on 16 vCPUs (Intel Xeon).", "PBEsol+U relaxation (36 atoms, 32 k-points, spin-polarised, 5 steps): 16 s on 16 vCPUs (Intel Xeon).", "PBEsol+U single point with band energies, 2 runs (36 atoms, 100 k-points, spin-polarised): 16 s (bands at 3 k-points) and 55 s (bands at 39 k-points) on 16 vCPUs (Intel Xeon).", "PBEsol+U DFPT Γ-point phonons, permittivity and Born charges with their ground state (36 atoms, 75 k-points, further k-points of its own for the field's response, spin-polarised): 6.5 min on 16 vCPUs (Intel Xeon).", "PBEsol+U single point with Berry-phase polarisation, 5 runs (36 atoms, 5×5×5 k-mesh, spin-polarised): 29 to 44 s each on 16 vCPUs, summing to 3.0 min.", "Together these used 19 vCPU-hours."]}}